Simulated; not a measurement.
{"formula": "CsRb3Bi2O5", "space_group": "Cm", "property": "spin–orbit splittings at the band edges", "method": {"name": "r²SCAN with spin–orbit coupling", "program": "dft", "known_error": "In our tests on 11 semiconductors with no atom heavier than tellurium, r²SCAN's split-off energies were typically 5% under the measured ones (in Carrier and Wei, arXiv:cond-mat/0403409), while its gaps are usually too narrow, and its spin splittings have had only one test against measurement (Sakano et al., arXiv:1205.3005)."}, "notes": ["The bands, and so the gap, were made self-consistent with spin–orbit coupling, with no atom moved.", "Coordinates of k are in the reciprocal axes of the conventional cell.", "The remaining notes are on the crystal's structure and ground state.", "With spin–orbit coupling a gap in r²SCAN is usually too narrow, so it needn't be nearer the real one than the gap without."], "structure": {"cell": {"a": 10.367, "b": 6.792, "c": 8.094, "beta": 98.46}, "sites": [["Cs", "2a", 0, 0, 0], ["Rb", "2a", 0.3332, 0, 0.2796], ["Rb", "2a", 0.6706, 0, 0.6408], ["Rb", "2a", 0.6771, 0, 0.1512], ["Bi", "2a", 0.0343, 0, 0.4884], ["Bi", "2a", 0.3342, 0, 0.827], ["O", "2a", 0.2371, 0, 0.5799], ["O", "4b", 0.0456, 0.2285, 0.3306], ["O", "4b", 0.2411, 0.2283, 0.9192]], "relaxed_in": "r²SCAN", "starting_structure": "a calculated one from the Open Quantum Materials Database"}, "values": {"r²SCAN_gap_without_the_coupling_eV": 3.28, "r²SCAN_gap_with_the_coupling_eV": 3.17, "valence_top_at": "near k = (0.38, 0.49, −0.46)", "conduction_bottom_at": "near k = (0.35, 0.33, −0.5)", "valence_spin_splitting_meV": 8, "valence_spin_splitting_coefficient_α_eV_Å": 0.06, "conduction_spin_splitting_meV": 120}, "ground_state": {"method": "r²SCAN", "program": "dft", "energy_above_hull_meV_per_atom": 32, "magnetic_order": "none"}, "notes_on_the_results": {"notes": ["Without the coupling, neither edge is a threefold level that lies clear of the other bands, so no split-off energy is given.", "Spins at the valence edge: the band's two branches lie 8.3 meV apart. The edge lies 0.080 Å⁻¹ from the zone-boundary point k = (0.5, 0.5, −0.5), where time reversal makes them meet, and 1.4 meV higher than the band there. Near that point they part by 2αk, with a linear coefficient α of 0.06 eV Å roughly along [1 1 −1], under 0.05 along [1 3 3], and next to nothing at right angles to both. The spins mix Rashba's pattern with Dresselhaus's. Their component along any one axis makes up at most 59% of their squared length, with each direction of k weighted by its splitting squared. The points that are equivalent to it, or nearly, have other axes, and over them all the share is 56%. Rashba's pattern makes up 23% of the spins' squared length, with the same weights.", "Spins at the conduction edge: the band's two branches lie 118 meV apart. The edge lies 0.184 Å⁻¹ from the zone-boundary point k = (0.5, 0.5, −0.5), where time reversal makes them meet, and 60 meV lower than the band there. The mean of the two branches is lower at the edge too, and without the coupling the edge already lies 0.15 Å⁻¹ from that point. So it has been moved by something besides the splitting, and no linear coefficient describes it. Close to that point the band's branches part by 2αk, with α of 0.49 eV Å roughly along [1 1 0], 0.08 along [1 −2 3], and next to nothing at right angles to both, which doesn't count as the edge's.", "The remaining notes are on the crystal's structure and ground state.", "Without spin–orbit coupling, a wide gap in r²SCAN of an oxide of Bi is typically within about 10% of the measured edge of absorption."]}, "run_times": {"this_property": ["r²SCAN+SOC single point with band energies (11 atoms, 36 k-points, with a search for the band edges over many further k-points): 56 s on 16 vCPUs (Intel Xeon)."]}}